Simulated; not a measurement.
{"series": "HF splitting across the bonds of amorphous GeS₂", "what_changes": "the bond", "about": "These values are gathered from the members' own records, and the series may have further members that aren't given here. A pair of members is compared in the methods that have both. The methods disagree on it if two put it in opposite orders, each by more than any stated margin, and it's otherwise too close to tell if one is within that margin. Signs are counted likewise. A percentage is null where the mean size is within the margin. Agreement between methods doesn't show that they're right.", "quantities": [{"quantity": "the lowest energy of reaction, in eV", "methods_and_checks": ["Plane-wave PAW DFT in VASP 6.6.1, at Γ, in periodic amorphous cells with no surface, which a learned potential quenched or annealed and DFT relaxed. The learned potential PET-MAD searched the bonds, and r²SCAN+rVV10 repeated a few. The other methods are single points at its structures. A molecule H–Y splits across a bond M–X, to give M–Y and X–H. It reacts, with no second one to help it, and energies have no zero-point term. A top is a path's highest saddle, and its barrier counts from the lowest minimum found before it, inside the film. A lowest value is among the few bonds that DFT repeated, and a typical one is a mean over about three near the potential's median. Energies over the free gas include the strain of making room in a cell of fixed volume, which a surface would spare, and which can outweigh the bonds' own energies in a dense film or for a large molecule. At a metal, Y usually ends among several cations, of which M is only one and needn't be the nearest, so a film's different bonds can give much the same products. In a silicate X may have no second Si, so that the reaction there cuts no bridge between two Si. These reactions missed our thin check against measurements: the lowest energies of reaction were about 1.1 eV (530%) too low, the measured ones lay between our lowest and typical ones, and one of three orders was wrong. In small molecules all four functionals put such tops about 0.2 eV (15%) under CCSD(T)'s, so their agreement doesn't bound the error. A typical value is also unsure by about 0.2 eV (11 to 27%), from the choice of bonds. In films with a metal, a harder search moved values by up to 0.4 eV (about half their size), and a large molecule's typical ones by far more."], "members": [{"member": "Ge–S", "note": "M and X stay bonded.", "r²SCAN+rVV10": -0.84, "r²SCAN": -0.71, "rev-vdW-DF2": -0.69, "PBE0-D3(BJ)": -0.7}, {"member": "S–S", "r²SCAN+rVV10": 0.5, "r²SCAN": 0.6, "rev-vdW-DF2": 0.56, "PBE0-D3(BJ)": 0.56}], "agreement": {"margin": 0.1, "all methods": {"on_each_member's_sign": {"agree": 2, "disagree": 0}, "on_each_pair's_order": {"agree": 1, "disagree": 0}}, "r²SCAN against r²SCAN+rVV10": {"on_each_member's_sign": {"agree": 2, "disagree": 0}, "on_each_pair's_order": {"agree": 1, "disagree": 0}, "mean_difference": 0.115, "mean_absolute_difference_as_percent_of_the_mean_size": 17.2, "mean_absolute_difference_in_changes_between_members_as_percent_of_their_mean_size": 2.2}, "rev-vdW-DF2 against r²SCAN+rVV10": {"on_each_member's_sign": {"agree": 2, "disagree": 0}, "on_each_pair's_order": {"agree": 1, "disagree": 0}, "mean_difference": 0.105, "mean_absolute_difference_as_percent_of_the_mean_size": 15.7, "mean_absolute_difference_in_changes_between_members_as_percent_of_their_mean_size": 6.7}, "PBE0-D3(BJ) against r²SCAN+rVV10": {"on_each_member's_sign": {"agree": 2, "disagree": 0}, "on_each_pair's_order": {"agree": 1, "disagree": 0}, "mean_difference": 0.1, "mean_absolute_difference_as_percent_of_the_mean_size": 14.9, "mean_absolute_difference_in_changes_between_members_as_percent_of_their_mean_size": 6.0}}}, {"quantity": "a typical top over the free gas, in eV", "methods_and_checks": ["Plane-wave PAW DFT in VASP 6.6.1, at Γ, in periodic amorphous cells with no surface, which a learned potential quenched or annealed and DFT relaxed. The learned potential PET-MAD searched the bonds, and r²SCAN+rVV10 repeated a few. The other methods are single points at its structures. A molecule H–Y splits across a bond M–X, to give M–Y and X–H. It reacts, with no second one to help it, and energies have no zero-point term. A top is a path's highest saddle, and its barrier counts from the lowest minimum found before it, inside the film. A lowest value is among the few bonds that DFT repeated, and a typical one is a mean over about three near the potential's median. Energies over the free gas include the strain of making room in a cell of fixed volume, which a surface would spare, and which can outweigh the bonds' own energies in a dense film or for a large molecule. At a metal, Y usually ends among several cations, of which M is only one and needn't be the nearest, so a film's different bonds can give much the same products. In a silicate X may have no second Si, so that the reaction there cuts no bridge between two Si. These reactions missed our thin check against measurements: the lowest energies of reaction were about 1.1 eV (530%) too low, the measured ones lay between our lowest and typical ones, and one of three orders was wrong. In small molecules all four functionals put such tops about 0.2 eV (15%) under CCSD(T)'s, so their agreement doesn't bound the error. A typical value is also unsure by about 0.2 eV (11 to 27%), from the choice of bonds. In films with a metal, a harder search moved values by up to 0.4 eV (about half their size), and a large molecule's typical ones by far more."], "members": [{"member": "Ge–S", "note": "It's over 3 bonds.", "r²SCAN+rVV10": 0.94, "r²SCAN": 1.09, "rev-vdW-DF2": 0.89, "PBE0-D3(BJ)": 1.17}, {"member": "S–S", "note": "It's over 3 bonds. The potential found a path of this reaction's own at only 7 of 26 random bonds. A doubt at one of them: The path's stretches weren't all joined by saddles' own descents, so it may have a further hump. A doubt at one of them: The path's stretches weren't all joined by saddles' own descents, so it may have a further hump.", "r²SCAN+rVV10": 2.21, "r²SCAN": 2.36, "rev-vdW-DF2": 1.99, "PBE0-D3(BJ)": 2.56}], "agreement": {"margin": 0.1, "all methods": {"on_each_member's_sign": {"agree": 2, "disagree": 0}, "on_each_pair's_order": {"agree": 1, "disagree": 0}}, "r²SCAN against r²SCAN+rVV10": {"on_each_member's_sign": {"agree": 2, "disagree": 0}, "on_each_pair's_order": {"agree": 1, "disagree": 0}, "mean_difference": 0.15, "mean_absolute_difference_as_percent_of_the_mean_size": 9.5, "mean_absolute_difference_in_changes_between_members_as_percent_of_their_mean_size": 0.0}, "rev-vdW-DF2 against r²SCAN+rVV10": {"on_each_member's_sign": {"agree": 2, "disagree": 0}, "on_each_pair's_order": {"agree": 1, "disagree": 0}, "mean_difference": -0.135, "mean_absolute_difference_as_percent_of_the_mean_size": 8.6, "mean_absolute_difference_in_changes_between_members_as_percent_of_their_mean_size": 13.4}, "PBE0-D3(BJ) against r²SCAN+rVV10": {"on_each_member's_sign": {"agree": 2, "disagree": 0}, "on_each_pair's_order": {"agree": 1, "disagree": 0}, "mean_difference": 0.29, "mean_absolute_difference_as_percent_of_the_mean_size": 18.4, "mean_absolute_difference_in_changes_between_members_as_percent_of_their_mean_size": 9.4}}}, {"quantity": "a typical barrier, in eV", "methods_and_checks": ["Plane-wave PAW DFT in VASP 6.6.1, at Γ, in periodic amorphous cells with no surface, which a learned potential quenched or annealed and DFT relaxed. The learned potential PET-MAD searched the bonds, and r²SCAN+rVV10 repeated a few. The other methods are single points at its structures. A molecule H–Y splits across a bond M–X, to give M–Y and X–H. It reacts, with no second one to help it, and energies have no zero-point term. A top is a path's highest saddle, and its barrier counts from the lowest minimum found before it, inside the film. A lowest value is among the few bonds that DFT repeated, and a typical one is a mean over about three near the potential's median. Energies over the free gas include the strain of making room in a cell of fixed volume, which a surface would spare, and which can outweigh the bonds' own energies in a dense film or for a large molecule. At a metal, Y usually ends among several cations, of which M is only one and needn't be the nearest, so a film's different bonds can give much the same products. In a silicate X may have no second Si, so that the reaction there cuts no bridge between two Si. These reactions missed our thin check against measurements: the lowest energies of reaction were about 1.1 eV (530%) too low, the measured ones lay between our lowest and typical ones, and one of three orders was wrong. In small molecules all four functionals put such tops about 0.2 eV (15%) under CCSD(T)'s, so their agreement doesn't bound the error. A typical value is also unsure by about 0.2 eV (11 to 27%), from the choice of bonds. In films with a metal, a harder search moved values by up to 0.4 eV (about half their size), and a large molecule's typical ones by far more."], "members": [{"member": "Ge–S", "note": "It's over 3 bonds.", "r²SCAN+rVV10": 1.09, "r²SCAN": 1.1, "rev-vdW-DF2": 0.97, "PBE0-D3(BJ)": 1.22}, {"member": "S–S", "note": "It's over 3 bonds. The potential found a path of this reaction's own at only 7 of 26 random bonds. A doubt at one of them: The path's stretches weren't all joined by saddles' own descents, so it may have a further hump. A doubt at one of them: The path's stretches weren't all joined by saddles' own descents, so it may have a further hump.", "r²SCAN+rVV10": 2.58, "r²SCAN": 2.6, "rev-vdW-DF2": 2.32, "PBE0-D3(BJ)": 2.86}], "agreement": {"margin": 0.1, "all methods": {"on_each_member's_sign": {"agree": 2, "disagree": 0}, "on_each_pair's_order": {"agree": 1, "disagree": 0}}, "r²SCAN against r²SCAN+rVV10": {"on_each_member's_sign": {"agree": 2, "disagree": 0}, "on_each_pair's_order": {"agree": 1, "disagree": 0}, "mean_difference": 0.015, "mean_absolute_difference_as_percent_of_the_mean_size": 0.8, "mean_absolute_difference_in_changes_between_members_as_percent_of_their_mean_size": 0.7}, "rev-vdW-DF2 against r²SCAN+rVV10": {"on_each_member's_sign": {"agree": 2, "disagree": 0}, "on_each_pair's_order": {"agree": 1, "disagree": 0}, "mean_difference": -0.19, "mean_absolute_difference_as_percent_of_the_mean_size": 10.4, "mean_absolute_difference_in_changes_between_members_as_percent_of_their_mean_size": 9.4}, "PBE0-D3(BJ) against r²SCAN+rVV10": {"on_each_member's_sign": {"agree": 2, "disagree": 0}, "on_each_pair's_order": {"agree": 1, "disagree": 0}, "mean_difference": 0.205, "mean_absolute_difference_as_percent_of_the_mean_size": 11.2, "mean_absolute_difference_in_changes_between_members_as_percent_of_their_mean_size": 10.1}}}, {"quantity": "a typical energy of reaction, in eV", "methods_and_checks": ["Plane-wave PAW DFT in VASP 6.6.1, at Γ, in periodic amorphous cells with no surface, which a learned potential quenched or annealed and DFT relaxed. The learned potential PET-MAD searched the bonds, and r²SCAN+rVV10 repeated a few. The other methods are single points at its structures. A molecule H–Y splits across a bond M–X, to give M–Y and X–H. It reacts, with no second one to help it, and energies have no zero-point term. A top is a path's highest saddle, and its barrier counts from the lowest minimum found before it, inside the film. A lowest value is among the few bonds that DFT repeated, and a typical one is a mean over about three near the potential's median. Energies over the free gas include the strain of making room in a cell of fixed volume, which a surface would spare, and which can outweigh the bonds' own energies in a dense film or for a large molecule. At a metal, Y usually ends among several cations, of which M is only one and needn't be the nearest, so a film's different bonds can give much the same products. In a silicate X may have no second Si, so that the reaction there cuts no bridge between two Si. These reactions missed our thin check against measurements: the lowest energies of reaction were about 1.1 eV (530%) too low, the measured ones lay between our lowest and typical ones, and one of three orders was wrong. In small molecules all four functionals put such tops about 0.2 eV (15%) under CCSD(T)'s, so their agreement doesn't bound the error. A typical value is also unsure by about 0.2 eV (11 to 27%), from the choice of bonds. In films with a metal, a harder search moved values by up to 0.4 eV (about half their size), and a large molecule's typical ones by far more."], "members": [{"member": "Ge–S", "note": "It's over 3 bonds.", "r²SCAN+rVV10": -0.07, "r²SCAN": 0.07, "rev-vdW-DF2": 0.0, "PBE0-D3(BJ)": 0.11}, {"member": "S–S", "note": "It's over 3 bonds. The potential found a path of this reaction's own at only 7 of 26 random bonds.", "r²SCAN+rVV10": 1.13, "r²SCAN": 1.27, "rev-vdW-DF2": 1.08, "PBE0-D3(BJ)": 1.26}], "agreement": {"margin": 0.1, "all methods": {"on_each_member's_sign": {"agree": 1, "disagree": 0, "too_close_to_tell": 1}, "on_each_pair's_order": {"agree": 1, "disagree": 0}}, "r²SCAN against r²SCAN+rVV10": {"on_each_member's_sign": {"agree": 1, "disagree": 0, "too_close_to_tell": 1}, "on_each_pair's_order": {"agree": 1, "disagree": 0}, "mean_difference": 0.14, "mean_absolute_difference_as_percent_of_the_mean_size": 23.3, "mean_absolute_difference_in_changes_between_members_as_percent_of_their_mean_size": 0.0}, "rev-vdW-DF2 against r²SCAN+rVV10": {"on_each_member's_sign": {"agree": 1, "disagree": 0, "too_close_to_tell": 1}, "on_each_pair's_order": {"agree": 1, "disagree": 0}, "mean_difference": 0.01, "mean_absolute_difference_as_percent_of_the_mean_size": 10.0, "mean_absolute_difference_in_changes_between_members_as_percent_of_their_mean_size": 10.0}, "PBE0-D3(BJ) against r²SCAN+rVV10": {"on_each_member's_sign": {"agree": 1, "disagree": 0, "too_close_to_tell": 1}, "on_each_pair's_order": {"agree": 1, "disagree": 0}, "mean_difference": 0.155, "mean_absolute_difference_as_percent_of_the_mean_size": 25.8, "mean_absolute_difference_in_changes_between_members_as_percent_of_their_mean_size": 4.2}}}]}